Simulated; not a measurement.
{"formula": "GdAsTe", "space_group": "Pnma", "property": "Bader charges", "method": {"name": "r²SCAN+rVV10, with Bader's analysis of the density", "program": "our DFT code", "known_error": "In our tests on over 100 crystals, our DFT code's and VASP's mean charges of an element differed by 0.01 e in the median, and by about 0.3 e at most, in perchlorates, where our DFT code's match a calculation with all the electrons."}, "notes": ["A Bader charge is not an oxidation state: in a salt it's usually smaller, and in an alloy it also counts how the atoms share the space.", "Our own script averages the atoms' charges, and gives any maximum of the density on a bond between two like atoms of a non-metal or metalloid to those atoms.", "The values leave out spin–orbit coupling.", "The remaining notes are on the crystal's structure and ground state.", "r²SCAN+rVV10 can choose the wrong magnetic order, or give one to a crystal that really has none."], "caution": "The crystal's structure or ground state is in some doubt; see the notes after the results.", "values": {"mean_charges_e": {"Gd": 1.67, "As": -0.62, "Te": -1.05}, "mean_basin_volumes_Å3": {"Gd": 17.6, "As": 24.6, "Te": 34.6}}, "structure": {"cell": {"a": 7.58, "b": 4.061, "c": 9.965}, "sites": [["Gd", "4c", 0.2296, 0.25, 0.1582], ["As", "4c", 0.0948, 0.25, 0.4609], ["Te", "4c", 0.0862, 0.25, 0.8511]], "relaxed_in": "r²SCAN+rVV10", "starting_structure": "a measured one from the Crystallography Open Database"}, "ground_state": {"method": "r²SCAN+rVV10", "program": "our DFT code", "energy_above_hull_meV_per_atom": 0, "magnetic_order": "antiferromagnetic"}, "notes_on_the_results": {"notes": ["The remaining notes are on the crystal's structure and ground state.", "In r²SCAN+rVV10, a gap as narrow as this crystal's is often half the real one, or less."]}, "run_times": {"this_property": ["Our DFT code, r²SCAN+rVV10 single point with Bader charges (12 atoms, 120 k-points, spin-polarised): 58 s on 16 vCPUs (AMD EPYC)."]}}